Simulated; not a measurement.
{"formula": "Ag2MgGeO4", "space_group": "I-4", "property": "second-order optical susceptibility", "method": {"name": "r²SCAN perturbation theory to third order, for the electrons at low frequency with the ions held", "program": "The DFT code, with our own scripts for the figures over directions", "known_error": "In our tests on CdTe, ZnGeP₂, GaAs and ZnO, whose gaps in r²SCAN are under 1.5 eV, the largest entries were 1.2, 1.2, 1.35 and 3.2 times those measured with infrared light (ZnO's by Zu et al., arXiv:2304.14532), and a smaller entry was far rougher."}, "notes": ["The response has local fields but no excitons, and keeps r²SCAN's own gap, which is about 0.8 eV on its k-mesh, though a mesh can miss the band edges.", "d is half of χ⁽²⁾, in Voigt's notation with x, y and z along a, b and c. Symmetry, and Kleinman's at low frequency, gives the entries that aren't listed, and all change sign in the inverted crystal.", "A powder's d is Kurtz and Perry's root mean square over orientations, which ignores phase matching. The largest d is a size, without its sign.", "The remaining notes are on the crystal's structure and ground state.", "r²SCAN puts Cu's and Ag's filled d levels too high, so such a compound's gap is typically 0.8 to 1.5 eV too narrow, and can close."], "values": {"powder_d_pm_per_V": 23.8, "largest_d_with_pump_and_harmonic_polarised_alike_pm_per_V": 32.5, "light_polarised_for_that_d": "at θ = 55° from z and φ = −44° from x", "d_pm_per_V": {"d14": -28.2, "d31": 0.77}, "refractive_indices_for_light_polarised": {"across c": 2.048, "along c": 2.0}, "miller_ratio_pm_per_V": 0.779}, "structure": {"cell": {"a": 5.054, "c": 8.599}, "sites": [["Ag", "2a", 0, 0, 0], ["Ag", "2c", 0, 0.5, 0.25], ["Mg", "2b", 0, 0, 0.5], ["Ge", "2d", 0, 0.5, 0.75], ["O", "8g", 0.1624, 0.2665, 0.6324]], "relaxed_in": "r²SCAN", "starting_structure": "a calculated one from the Alexandria database"}, "ground_state": {"method": "r²SCAN", "program": "dft", "energy_above_hull_meV_per_atom": 42, "magnetic_order": "none"}, "notes_on_the_results": {"notes": ["Miller's ratio is the powder's d over the cube of the mean linear susceptibility. The run bounds its own numerical error at 0.01 pm/V in an entry of d."]}, "run_times": {"this_property": ["r²SCAN DFPT Raman tensors and χ⁽²⁾ with their ground state (8 atoms, 5×5×5 k-mesh, 8×8×8 k-mesh for the density and further k-points of its own for the field's response): 4.0 min on 16 vCPUs (AMD EPYC)."]}}